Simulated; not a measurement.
{"formula": "Ba4MgAu", "space_group": "P-1", "property": "electric field gradients and quadrupole couplings", "method": {"name": "r²SCAN", "program": "dft", "known_error": "In our tests on 74 crystals, none a known magnet or with a U, 83 quadrupole couplings lay typically 10% from the measured ones, but small ones can be far off, and in four salts with nearly degenerate d orbitals Fe's Mössbauer splittings were mostly 1.6 to 3 times too large."}, "notes": ["The gradients are for atoms at rest. Vzz is the tensor's principal value of largest size. A coupling is the size of eQVzz/h, for the isotope's tabulated quadrupole moment Q (Stone, IAEA, INDC(NDS)-0833, 2021). A site's number counts its element's sites in the structure's order. The gradients are calculated with harder PAW data than usual, which can change the gradients at elements other than Au by about a tenth.", "Spin–orbit coupling is left out, which can move the gradients at and beside Au. In our tests it moved some heavy elements' by next to nothing, and Bi's in Bi₂Se₃ by over half.", "The gradients are those of the magnetic state, whose order, uneven filling of the orbitals or slight distortion can give a site a gradient or an asymmetry that the structure's symmetry forbids. Where it makes a site's atoms differ, the largest is given. An NQR line leaves out the hyperfine field of that order, which would split it."], "caution": "Some of these results are doubtful; see the notes after them.", "values": {"sites": {"Ba1": {"Vzz_1e21_V_per_m2": -5.16, "asymmetry": 0.33, "isotope": "137Ba", "quadrupole_coupling_size_MHz": 29.5, "highest_NQR_line_MHz": 15.0}, "Ba2": {"Vzz_1e21_V_per_m2": -3.37, "asymmetry": 0.94, "isotope": "137Ba", "quadrupole_coupling_size_MHz": 19.2, "highest_NQR_line_MHz": 10.9}, "Ba3": {"Vzz_1e21_V_per_m2": 4.62, "asymmetry": 0.82, "isotope": "137Ba", "quadrupole_coupling_size_MHz": 26.3, "highest_NQR_line_MHz": 14.6}, "Ba4": {"Vzz_1e21_V_per_m2": -2.41, "asymmetry": 0.94, "isotope": "137Ba", "quadrupole_coupling_size_MHz": 13.7, "highest_NQR_line_MHz": 7.82}, "Mg": {"Vzz_1e21_V_per_m2": -0.39, "asymmetry": 0.99, "isotope": "25Mg", "quadrupole_coupling_size_MHz": 1.9, "highest_NQR_line_MHz": 0.502}}}, "structure": {"cell": {"a": 7.737, "b": 8.46, "c": 9.626, "alpha": 107.17, "beta": 100.66, "gamma": 104.8}, "sites": [["Ba", "2i", 0.015, 0.3791, 0.2545], ["Ba", "2i", 0.1318, 0.8684, 0.2334], ["Ba", "2i", 0.3901, 0.3288, 0.6369], ["Ba", "2i", 0.4201, 0.2141, 0.0196], ["Mg", "2i", 0.3495, 0.8634, 0.6156], ["Au", "2i", 0.2232, 0.5097, 0.0118]], "relaxed_in": "r²SCAN", "starting_structure": "a calculated one from the Alexandria database"}, "ground_state": {"method": "r²SCAN", "program": "dft", "energy_above_hull_meV_per_atom": 46, "magnetic_order": "ferromagnetic", "kind_of_order_is_decided_in_this_method": false}, "notes_on_the_results": {"notes": ["By Löwdin's projections, Au's d orbitals hold 9.69 electrons, and dxy + dx²−y² − (dxz + dyz)/2 − dz² is 0.00, with z along the axis of Vzz. These counts move charge from anions to cations, so they compare only between sites with like neighbours, and to about 0.03 electron. A positive imbalance makes Vzz more positive, but uneven p orbitals, which aren't counted, often outweigh it.", "At Ba1, Ba2, Ba3, Ba4 and Mg, a coarser mesh of k-points may change the gradient by up to a quarter, or by 0.04 × 10²¹ V/m² where it is small.", "Where the asymmetry is near 1, Vzz's sign and axis say little.", "The remaining notes are on the crystal's structure and ground state.", "The crystal's relaxation moved far from the starting structure.", "The crystal's relaxation began in space group C2/c with 12 atoms in the primitive cell, and didn't keep that symmetry.", "The magnetic order is undecided, since a rougher run with opposed spins, which are slight within the atomic spheres, ended near or below parallel spins and wasn't followed up. DFT often gives a metal weak moments that the real one lacks, so this one's may not be real."]}, "run_times": {"this_property": ["r²SCAN single point with electric field gradients, with its SCF unconverged, 4 runs (12 atoms, spin-polarised, 800 eV cutoff): from 19 min (175 k-points) to 2.7 h (378 k-points) on 16 vCPUs, summing to 5.1 h.", "r²SCAN single point with electric field gradients, 2 runs (12 atoms, spin-polarised, 800 eV cutoff): 31 min (175 k-points) and 92 min (378 k-points) on 32 vCPUs (Intel Xeon).", "r²SCAN single point (12 atoms, 175 k-points, spin-polarised): 22 min on 32 vCPUs (Intel Xeon).", "Together these used 159 vCPU-hours."]}}